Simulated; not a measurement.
{"formula": "TaMo7", "space_group": "Cmmm", "property": "plasma frequency and Fermi velocity", "method": {"name": "r²SCAN", "program": "The DFT code and BoltzTraP2 26.3.1", "known_error": "In our tests on 28 metals, its plasma frequencies missed the measured ones by 13% in the median and were mostly too high, most of all in the magnets Fe and FeSn, at 1.7 and 2.6 times the measured."}, "notes": ["BoltzTraP2 interpolated the bands from 1793 irreducible k-points. The sums over the Fermi surface are at 300 K, without spin–orbit coupling. The plasma frequency is Drude's, unscreened. All electrons are taken to have one mean free path λ, which isn't calculated. Correlations that make electrons heavier are left out."], "values": {"plasma_frequency_eV": 7.7, "rms_fermi_velocity_1e5_m_per_s": 8.65, "resistivity_times_mean_free_path_1e-16_ohm_m2": 7.54, "lowest_plasma_frequency_eV": 7.6, "highest_plasma_frequency_eV": 7.77, "resistivity_times_mean_free_path_along_best_axis_1e-16_ohm_m2": 7.42, "resistivity_times_mean_free_path_along_worst_axis_1e-16_ohm_m2": 7.79}, "structure": {"cell": {"a": 6.337, "b": 8.956, "c": 4.479}, "sites": [["Ta", "2a", 0, 0, 0], ["Mo", "2b", 0.5, 0, 0], ["Mo", "4e", 0.25, 0.25, 0], ["Mo", "4h", 0.2529, 0, 0.5], ["Mo", "4j", 0, 0.249, 0.5]], "relaxed_in": "r²SCAN", "starting_structure": "a calculated one from the Alexandria database"}, "ground_state": {"method": "r²SCAN", "program": "dft", "energy_above_hull_meV_per_atom": 7, "magnetic_order": "none"}, "notes_on_the_results": {"notes": ["The plasma frequency is 7.77 eV along a, 7.72 along b and 7.60 along c, with a root mean square of 7.70. On their own k-mesh, these sums have 0.48 states per eV and atom at the Fermi level.", "The resistivity times λ is 7.42 × 10⁻¹⁶ Ω m² along b, 7.42 along a and 7.79 along c, with a harmonic mean of 7.54."]}, "run_times": {"this_property": ["r²SCAN single point with band energies (8 atoms, 360 k-points, bands at 115 k-points): 12 s on 4 vCPUs (Intel Xeon).", "r²SCAN single point with band energies, 7 runs (8 atoms, 360 k-points): from 7 s (bands at 283 k-points) to 15 s (bands at 714 k-points) on 16 vCPUs (Intel Xeon), summing to 85 s.", "BoltzTraP2, band interpolation and Boltzmann transport, 4 runs (8 atoms): from 16 s (10 bands, 115 irreducible k-points) to 34 s (11 bands, 1,793 irreducible k-points) on 4 vCPUs (AMD EPYC), summing to 87 s.", "Together these used 29 vCPU-minutes."]}}